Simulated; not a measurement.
{"formula": "Ra2ScUO6", "space_group": "Fm-3m", "property": "band gap", "method": {"name": "HSE06, without phonons or spin–orbit coupling", "program": "dft", "known_error": "We have no test on such magnets, and in our tests on four magnetic dioxides of actinides HSE06 missed the measured gap by 0.3 eV on average."}, "notes": ["Whether the gap is direct is judged in the zone of the magnetic cell, which is twice as large as the crystal's primitive cell and folds its bands.", "Spin–orbit coupling, which is left out, splits a partly filled f shell, and may change this gap markedly.", "The remaining notes are on the crystal's structure and ground state.", "Nearly all the compounds of Ra from which the hull is built are copies of like elements' compounds, so a missing competing phase is likelier than usual.", "The ground state's moments on uranium are the spins alone, without the orbital moments that spin–orbit coupling brings. The real moments on uranium, and their order, may be quite different, or they may vanish.", "r²SCAN+U can choose the wrong magnetic order, or give one to a crystal that really has none."], "caution": "The crystal's structure or ground state is in some doubt; see the notes after the results.", "values": {"band_gap_eV": 4.04, "gap_type": "indirect, but nearly direct", "least_direct_gap_eV": 4.05, "band_gap_with_spin_orbit_eV": null, "sizes_of_the_largest_moments_within_atomic_spheres_μB": {"U": 0.88}}, "structure": {"cell": {"a": 8.596}, "sites": [["Ra", "8c", 0.25, 0.25, 0.25], ["Sc", "4a", 0, 0, 0], ["U", "4b", 0.5, 0.5, 0.5], ["O", "24e", 0.2485, 0, 0]], "relaxed_in": "r²SCAN+U (U = 1 eV on uranium)", "starting_structure": "a guess, made by putting other elements into another crystal's structure, with its cell estimated from like compounds, by learned potentials and a fit to DFT's volumes"}, "ground_state": {"method": "r²SCAN+U", "program": "dft", "energy_above_hull_meV_per_atom": 0, "band_gap_eV": 2.8, "band_gap_with_spin_orbit_eV": 2.53, "magnetic_order": "antiferromagnetic", "kind_of_order_is_decided_in_this_method": false}, "notes_on_the_results": {"notes": ["HSE06 with spin–orbit coupling isn't set up here for magnets. The change that the coupling makes in r²SCAN+U would leave a gap of 3.77 eV, but what it does to this partly filled shell there needn't hold in HSE06.", "The remaining notes are on the crystal's structure and ground state.", "The magnetic order is undecided, since the lowest states are too close to rank with confidence.", "The gap depends on the order: in r²SCAN+U and on the same k-points, another state, with a net moment of 1.0 μB per formula unit, has a gap that is 0.06 eV narrower."]}, "run_times": {"this_property": ["HSE06 single point with band energies, 2 runs (20 atoms, 16 k-points, bands at 3 k-points, spin-polarised): 4.4 to 4.5 min each on 32 vCPUs (Intel Xeon).", "PBEsol+U single point, 2 runs (20 atoms, 16 k-points, spin-polarised): 13 to 16 s each on 4 vCPUs (Intel Xeon).", "PBEsol+U search for the lowest filling of the orbitals (20 atoms, 16 k-points, spin-polarised, light settings): 29 s on 4 vCPUs (Intel Xeon).", "Together these used 4.8 vCPU-hours."]}}